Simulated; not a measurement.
{"formula": "Cs2SnBr6", "space_group": "Fm-3m", "property": "relaxed structure and ground state", "method": {"name": "r²SCAN0", "program": "dft", "in_general": "The crystal is relaxed with density functional theory in a plane-wave PAW code, using r²SCAN0, a hybrid of r²SCAN with a quarter of exact exchange, with spin. DFT starts from a learned potential's guess (PET-MAD or PET-OMat) where that lies near the starting structure, and from the starting structure too where the guess goes far. A few collinear magnetic orders are tried wherever a moment survives, and the relaxation keeps the starting symmetry unless such an order lowers it. All this is at 0 K, for perfectly ordered crystals, without zero-point energy, spin–orbit coupling, a Hubbard U or long-range dispersion forces. Here r²SCAN relaxes each crystal first and searches its magnetic orders. r²SCAN0 then relaxes it again on a coarser k-mesh, and its energy is corrected to the usual mesh by the change that r²SCAN shows between the two. In HSE06, where we tested it, that leaves an error of about 2 meV per atom in an insulator, and up to 20 in a metal. Where both functionals give a crystal no moments and a gap of over 0.15 eV, and r²SCAN shows that the coarser mesh displaces its structure, that is corrected in the same way.", "caveats": ["r²SCAN0 is meant for wide gaps. In our tests, those that it put under 5 eV were 0.8 eV too wide on average."]}, "values": {"volume_Å3_per_atom": 36.53, "density_g_per_cm3": 4.36, "formation_energy_eV_per_atom": -1.495, "band_gap_eV": 3.6, "least_direct_gap_eV": 3.6, "magnetic_order": "none"}, "structure": {"cell": {"a": 10.956}, "sites": [["Cs", "8c", 0.25, 0.25, 0.25], ["Sn", "4a", 0, 0, 0], ["Br", "24e", 0.2379, 0, 0]], "relaxed_in": "r²SCAN0", "starting_structure": "a calculated one from the Materials Project", "before_relaxation": {"space_group": "Fm-3m", "cell": {"a": 10.986}, "sites": [["Cs", "8c", 0.25, 0.25, 0.25], ["Sn", "4a", 0, 0, 0], ["Br", "24e", 0.2394, 0, 0]]}}, "notes_on_the_results": {"notes": ["Relaxed Cs₂SnBr₆: space group Fm-3m, 9 atoms in the primitive cell, 36.53 Å³ per atom, 4.36 g/cm³", "Neighbours: Cs has 12 Br at 3.88 Å [CsBr₁₂ cuboctahedron]. Sn has 6 Br at 2.61 Å [SnBr₆ octahedron]. Br has 1 Sn at 2.61 Å and 4 Cs at 3.88 Å.", "Formation energy: −1.495 eV per atom, from bcc Cs (space group Im-3m), grey Sn (space group Fd-3m) and solid Br₂ (space group Cmce).", "Magnetism: no moments.", "r²SCAN had relaxed the crystal to 36.84 Å³ per atom.", "Band gap (r²SCAN0): 3.60 eV, direct, at Γ. On this structure r²SCAN's gap is 1.98 eV, and direct. r²SCAN0 is meant for wide gaps. In our tests, those that it put under 5 eV were 0.8 eV too wide on average."]}, "run_times": {"this_calculation": ["r²SCAN single point, 3 runs (9 atoms): from 5 s (16 k-points) to 6 s (5×5×5 k-mesh) on 4 vCPUs, summing to 17 s.", "r²SCAN relaxation (9 atoms, 3×3×3 k-mesh, 5 steps): 7 s on 4 vCPUs (Intel Xeon 6975P-C).", "r²SCAN relaxation (9 atoms, 5×5×5 k-mesh, 2 steps): 3 s on one H100 GPU.", "r²SCAN0 relaxation (9 atoms, 16 k-points, 4 steps): 19 s on 16 vCPUs (AMD EPYC).", "r²SCAN single point with band energies, 2 runs (9 atoms, 3×3×3 k-mesh): 4 s (bands at 2 k-points) and 5 s (bands at 20 k-points) on 4 vCPUs (AMD EPYC).", "r²SCAN0 single point (9 atoms, 3×3×3 k-mesh): 12 s on 16 vCPUs (AMD EPYC).", "Together these used 10 vCPU-minutes and 3 s of an H100."]}}